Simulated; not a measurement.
{"formula": "MoGa5", "space_group": "R-3c", "property": "plasma frequency and Fermi velocity", "method": {"name": "r²SCAN", "program": "The DFT code and BoltzTraP2 26.3.1", "known_error": "In our tests on 28 metals, its plasma frequencies missed the measured ones by 13% in the median and were mostly too high, most of all in the magnets Fe and FeSn, at 1.7 and 2.6 times the measured."}, "notes": ["BoltzTraP2 interpolated the bands from 290 irreducible k-points. The sums over the Fermi surface are at 300 K, without spin–orbit coupling. The plasma frequency is Drude's, unscreened. All electrons are taken to have one mean free path λ, which isn't calculated. Correlations that make electrons heavier are left out."], "caution": "The crystal's structure or ground state is in some doubt; see the notes after the results.", "values": {"plasma_frequency_eV": 4.42, "rms_fermi_velocity_1e5_m_per_s": 7.43, "resistivity_times_mean_free_path_1e-16_ohm_m2": 19.6, "lowest_plasma_frequency_eV": 4.35, "highest_plasma_frequency_eV": 4.55, "resistivity_times_mean_free_path_along_best_axis_1e-16_ohm_m2": 17.9, "resistivity_times_mean_free_path_along_worst_axis_1e-16_ohm_m2": 20.6}, "structure": {"cell": {"a": 5.083, "c": 25.39}, "sites": [["Mo", "6b", 0, 0, 0], ["Ga", "12c", 0, 0, 0.1735], ["Ga", "18e", 0.3679, 0, 0.25]], "relaxed_in": "r²SCAN", "starting_structure": "a calculated one from the Alexandria database"}, "ground_state": {"method": "r²SCAN", "program": "dft", "energy_above_hull_meV_per_atom": 106, "magnetic_order": "none"}, "notes_on_the_results": {"notes": ["The plasma frequency is 4.35 eV in the ab plane and 4.55 along c, with a root mean square of 4.42. On their own k-mesh, these sums have 0.21 states per eV and atom at the Fermi level.", "The resistivity times λ is 20.6 × 10⁻¹⁶ Ω m² in the ab plane and 17.9 along c, with a harmonic mean of 19.6.", "The remaining notes are on the crystal's structure and ground state.", "Learned potentials relaxed some other structures of this formula and put them higher, and DFT didn't calculate them, so one may still be lower."]}, "run_times": {"this_property": ["r²SCAN single point with band energies (12 atoms, 256 k-points, bands at 58 k-points): 15 s on 4 vCPUs (AMD EPYC).", "r²SCAN single point with band energies, 4 runs (12 atoms, 256 k-points): from 9 s (bands at 132 k-points) to 21 s (bands at 320 k-points) on 16 vCPUs, summing to 67 s.", "BoltzTraP2, band interpolation and Boltzmann transport, 3 runs (12 atoms, 4 bands): from 6 s (132 irreducible k-points) to 7 s (290 irreducible k-points) on 4 vCPUs (Intel Xeon), summing to 20 s.", "Together these used 20 vCPU-minutes."]}}